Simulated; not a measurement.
{"formula": "Tl3Y3UTe8", "space_group": "R-3m", "property": "electric field gradients and quadrupole couplings", "method": {"name": "r²SCAN+rVV10", "program": "dft", "known_error": "In our tests on 74 crystals, none a known magnet or with a U, 83 quadrupole couplings lay typically 10% from the measured ones, but small ones can be far off, and in four salts with nearly degenerate d orbitals Fe's Mössbauer splittings were mostly 1.6 to 3 times too large."}, "notes": ["The gradients are for atoms at rest. Vzz is the tensor's principal value of largest size. A site's number counts its element's sites in the structure's order.", "Spin–orbit coupling is left out, which can move the gradients at and beside Tl, U and Te. In our tests it moved some heavy elements' by next to nothing, and Bi's in Bi₂Se₃ by over half.", "We haven't compared a gradient at Tl with measurement, so the known error doesn't cover it.", "The remaining notes are on the crystal's structure and ground state.", "A partly filled 5f shell has several states in r²SCAN, and a calculation can end in one that is up to 0.1 eV per atom above the lowest, with another gap and another ranking of the magnetic orders.", "The ground state's moments on uranium are the spins alone, without the orbital moments that spin–orbit coupling brings. The real moments on uranium, and their order, may be quite different, or they may vanish.", "With spin–orbit coupling a gap in r²SCAN+rVV10 is usually too narrow, so it needn't be nearer the real one than the gap without.", "r²SCAN+rVV10 can choose the wrong magnetic order, or give one to a crystal that really has none."], "caution": "Some of these results are doubtful; see the notes after them.", "structure": {"cell": {"a": 8.796, "c": 24.259}, "sites": [["Tl", "9d", 0.5, 0, 0.5], ["Y", "9e", 0.5, 0, 0], ["U", "3a", 0, 0, 0], ["Te", "6c", 0, 0, 0.2613], ["Te", "18h", 0.1671, 0.8329, 0.0721]], "relaxed_in": "r²SCAN+rVV10", "starting_structure": "a calculated one from the Alexandria database"}, "values": {"sites": {"Tl": {"Vzz_1e21_V_per_m2": -3.37, "asymmetry": 0.28}, "Y": {"Vzz_1e21_V_per_m2": -0.66, "asymmetry": 0.85}, "U": {"Vzz_1e21_V_per_m2": null}, "Te1": {"Vzz_1e21_V_per_m2": 4.05, "asymmetry": 0.09, "Vzz_axis": "along c"}, "Te2": {"Vzz_1e21_V_per_m2": -8.19, "asymmetry": 0.51}}}, "ground_state": {"method": "r²SCAN+rVV10", "program": "dft", "energy_above_hull_meV_per_atom": 31, "magnetic_order": "ferromagnetic", "kind_of_order_is_decided_in_this_method": false}, "notes_on_the_results": {"notes": ["In 10²¹ V/m², Vzz comes out as −10.4 (asymmetry 0.13) at U. That isn't given as a value, since the f shell may be partly filled, and this calculation can't be relied on for which of its orbitals are filled.", "By Löwdin's projections, Te1's p orbital along the axis of Vzz holds 1.50 electrons, and the two across it 1.55 each on average; Te2's p orbital along the axis of Vzz holds 1.55 electrons, and the two across it 1.50 each on average. These counts move charge from anions to cations, so they compare only between sites with like neighbours, and to about 0.03 electron. In our tests an imbalance of under 0.2 electron followed the gradient poorly.", "The gradients are those of the magnetic state, whose order, uneven filling of the orbitals or slight distortion can give a site a gradient or an asymmetry that the structure's symmetry forbids. Where it makes a site's atoms differ, the largest is given. Vzz runs from −8.19 to −6.16 at Te2 and from −0.66 to +0.39 at Y.", "Where the asymmetry is near 1, Vzz's sign and axis say little.", "The remaining notes are on the crystal's structure and ground state.", "The magnetic order is undecided, since the orders that were compared may have ended in different structures or states.", "A distortion to a lower symmetry shifts atoms by up to 0.02 Å, which is averaged out in the structure that is given.", "In r²SCAN+rVV10, a gap as narrow as this crystal's is often half the real one, or less."]}, "run_times": {"this_property": ["r²SCAN+rVV10 single point with electric field gradients (15 atoms, 72 k-points, spin-polarised): 7.2 min on 16 vCPUs (AMD EPYC).", "r²SCAN+rVV10 single point (15 atoms, 72 k-points, spin-polarised): 14 min on 16 vCPUs (Intel Xeon).", "Together these used 5.7 vCPU-hours."]}}